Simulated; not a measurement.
{"what": "The passage of one Na atom through monolayer 1H-MoSe₂ with two Se vacancies, one in each face and as close as they can be.", "series": ["Metals through monolayer 1H-MoSe₂ with two Se vacancies, one in each face and as close as they can be (the metal changes)", "Na through openings in monolayer 1H-MoSe₂ (the opening changes)", "Na through sheets with two chalcogen vacancies, one in each face and as close as they can be (the sheet changes)"], "method": "Plane-wave PAW DFT in our DFT code, with a smooth cutoff about 450 eV, Gaussian smearing of 0.01 eV, a dipole correction and a search for lower electronic states at each minimum and top. Structures, and every value that names no other method, are from r²SCAN+rVV10 on Γ alone, at its own lattice constant. The values of HSE06+rVV10, rev-vdW-DF2, RPBE are single points at those structures, and not their own minima or saddles. HSE06's rVV10 has our DFT code's own fitted damping. RPBE has no dispersion. Each value under energies includes the change that r²SCAN+rVV10 gave on a Γ-centred 3×3 k-mesh. The periodic cell is neutral, with one guest, and the sheet free-standing, with no substrate, metal film or field. Energies are static, with no zero-point or thermal terms, and with collinear spin and no spin–orbit coupling.", "search": "The learned potential PET-MAD-S 1.6 proposed the structures: it dropped the atom on up to ten spots of each face (or of one, where they're alike) and put it at 16 random places in the sheet, all within 2.5 Å of the defect's middle, and relaxed 14 ways through, of which 2 had their minima relaxed in DFT. The minima and tops given here were then relaxed in r²SCAN+rVV10, with every atom free and the cell fixed, the tops by a climbing elastic band. The atom was also dropped into the widest channel in r²SCAN+rVV10 itself. The path is the lowest over all those hops, which may be joined through copies by symmetry. Hops that looked far lower than the highest weren't climbed. No path was tried on which the atom stays behind in place of one of the sheet's, so a lower route may exist.", "lab_check": "The barriers are unchecked, as we found no measured one for a metal's passage through a known opening. Against related measurements, mostly on supported sheets or bulk crystals, r²SCAN+rVV10 missed two of our marks. Taking a top under the free atom's energy plus 0.3 eV as passable, it gave 4 of 5 reported outcomes (3 of them inferred with DFT's help), but not the only one that was blocked, Au at bilayer silica. For K on graphene it gave a binding 46% (0.46 eV) stronger, and a height just over 7% lower, than those on graphite, against marks of 25% and 7%. It met our marks on 6 bond lengths in graphene's holes (1.2% off on average; 4 are EXAFS fits of N-doped carbon powders) and on adatoms' sites and magnetism (5 of 6 right, but not Co's site).", "known_errors": "The search can miss a lower path or minimum. A second one, with other random starts and twice the effort, moved 5 of 58 random cases' barriers by over 0.1 eV: one down by 0.4 eV (53%), and four up by 8 to 14%. Another learned potential led DFT to a barrier over 0.1 eV lower in 2 of 27 (by 4 to 5%), and to such a deeper minimum in 1 of 28 (by 7% of its binding). Cells about twice as large moved 10 barriers by 0.05 eV on average (1.5% of their mean, but 45% of the smallest), and their binding energies by up to 7%, though the cases that depend most on the k-mesh weren't among them. In 4 cases VASP, on the same structures, differed by up to 0.02 eV in the barrier (at most 8%) and up to 0.13 eV in the binding energy (29% of that one).", "definitions": "A minimum counts if the guest has pulled none of the sheet's atoms from its place and lies within 3.3 Å of the defect's axis, or else only where no other was found. A landing is the lowest such one that an atom dropped from that side relaxed into, which can lie within the sheet, or at which the proposed paths stopped at over 2.2 Å from the middle on that side, if the way from there has the same top. A barrier is the path's top over that landing, so it leaves out the energy to get away again afterwards. The binding energy is the free atom's and the empty sheet's, less that of the deepest minimum that counts, which needn't lie on the path. A height is over the sheet's middle plane, as that lies about the atom. The solid metal is bcc Na.", "empty_sheet": {"cell": "Mo27Se52", "unstrained_lattice_constant_A": 3.304, "faces_are_alike": true, "widest_straight_channel_radius_to_the_nuclei_A": 1.78, "cell_moment_muB": {"r²SCAN+rVV10": 0.0, "HSE06+rVV10": 0.0, "rev-vdW-DF2": 0.0, "RPBE": 0.0}, "highest_filled_and_lowest_empty_level_from_the_upper_vacuum_eV": {"r²SCAN+rVV10": [-5.6, -4.43], "HSE06+rVV10": [-5.84, -4.25]}, "about": "This is the lowest form that was found from starts near the plain cut. One whose atoms have hopped to other sites could be lower.", "largest_move_as_the_opening_relaxed_A": 0.28}, "free_atom_moment_muB": {"r²SCAN+rVV10": 1.0, "HSE06+rVV10": 1.0, "rev-vdW-DF2": 1.0, "RPBE": 1.0}, "energies": {"barrier_from_above_eV": {"r²SCAN+rVV10": 4.33, "HSE06+rVV10": 3.87, "rev-vdW-DF2": 4.25, "RPBE": 4.47}, "binding_energy_eV": {"r²SCAN+rVV10": 2.25, "HSE06+rVV10": 2.34, "rev-vdW-DF2": 1.9, "RPBE": 1.66}, "top_over_the_free_atom_eV": {"r²SCAN+rVV10": 2.08, "HSE06+rVV10": 1.53, "rev-vdW-DF2": 2.35, "RPBE": 2.82}, "deepest_minimum_over_the_solid_metal_eV": {"r²SCAN+rVV10": -1.12}, "top_over_the_solid_metal_eV": {"r²SCAN+rVV10": 3.21}, "deepest_minimum_over_an_adatom_on_the_perfect_sheet_eV": {"r²SCAN+rVV10": -1.06, "HSE06+rVV10": -1.18, "rev-vdW-DF2": -1.03, "RPBE": -1.11}, "top_over_an_adatom_on_the_perfect_sheet_eV": {"r²SCAN+rVV10": 3.26, "HSE06+rVV10": 2.69, "rev-vdW-DF2": 3.22, "RPBE": 3.36}}, "agreement": {"barrier_from_above": "The 4 functionals span 0.60 eV (14% of r²SCAN+rVV10's value), and agree on the sign.", "binding_energy": "The 4 functionals span 0.68 eV (30% of r²SCAN+rVV10's value), and agree on the sign.", "top_over_the_free_atom": "The 4 functionals span 1.29 eV (62% of r²SCAN+rVV10's value), and agree on the sign."}, "rates": {"about": "log₁₀ of the passages a second of an atom at the upper landing, by Arrhenius's law with an assumed, and not calculated, attempt frequency of 10¹³ per second. It leaves out getting away on the far side, and the atom's leaving by easier ways.", "at_100_C": {"r²SCAN+rVV10": -45.5, "HSE06+rVV10": -39.3, "rev-vdW-DF2": -44.4, "RPBE": -47.4, "spread_in_decades": 8.1}, "at_400_C": {"r²SCAN+rVV10": -19.4, "HSE06+rVV10": -16.0, "rev-vdW-DF2": -18.8, "RPBE": -20.5, "spread_in_decades": 4.5}}, "landing_from_above": {"height_A": 2.86, "nearest_neighbours_A": {"Mo": [3.29, 3.31, 3.31]}, "guest_hirshfeld_moment_muB": 0.0, "guest_bader_charge_e": 0.88, "largest_move_of_a_sheet_atom_A": 0.11, "cell_moment_muB": {"r²SCAN+rVV10": 1.0, "HSE06+rVV10": 1.0, "rev-vdW-DF2": 1.0, "RPBE": 1.0}, "highest_filled_and_lowest_empty_level_from_the_upper_vacuum_eV": {"r²SCAN+rVV10": [-4.54, -3.94], "HSE06+rVV10": [-4.93, -3.77]}}, "top_of_the_path": {"height_A": 0.0, "nearest_neighbours_A": {"Mo": [2.54, 2.68, 2.72, 3.37]}, "guest_hirshfeld_moment_muB": 0.01, "guest_bader_charge_e": 0.75, "sheet_bonds_opened": ["Mo–Mo from 2.82 to 5.05 Å", "Mo–Mo from 2.82 to 5.06 Å"], "sheet_bonds_made": ["Mo–Mo from 3.49 to 2.50 Å", "Mo–Mo from 3.49 to 2.49 Å", "Mo–Se from 4.40 to 2.63 Å", "Mo–Se from 4.40 to 2.63 Å"], "largest_move_of_a_sheet_atom_A": 1.9, "cell_moment_muB": {"r²SCAN+rVV10": 1.0, "HSE06+rVV10": 1.0, "rev-vdW-DF2": 1.0, "RPBE": 1.0}, "highest_filled_and_lowest_empty_level_from_the_upper_vacuum_eV": {"r²SCAN+rVV10": [-5.03, -4.76], "HSE06+rVV10": [-5.38, -4.79]}, "energy_of_bending_the_sheet_alone_eV": 3.34}, "path": {"about": "From above to below, in r²SCAN+rVV10, without the finer mesh. Energies count from the landing from above, and the images' include the smearing's entropy.", "steps": [{"minimum_eV": 0.0, "height_A": 2.86, "nearest_neighbours_A": {"Mo": [3.29, 3.31, 3.31]}}, {"hop": "climbed", "top_eV": 4.27, "images_height_A": [2.86, 2.58, 2.41, 1.4, 0.0, -1.24, -2.31, -2.56, -2.86], "images_eV": [0.0, 1.51, 2.45, 3.18, 4.27, 3.38, 2.47, 1.34, 0.0], "images_cell_moment_muB": [1.0, 1.0, 1.0, 1.0, 1.0, 1.0, 1.0, 1.0, 1.0]}, {"minimum_eV": 0.0, "height_A": -2.86, "nearest_neighbours_A": {"Mo": [3.29, 3.31, 3.31]}}], "crosses_this_far_from_the_axis_A": 1.0}, "structures": {"about": "Cartesian positions in Å, from r²SCAN+rVV10, of the guest and of 24 of the sheet's atoms about its way.", "cell": [[14.866, 8.583, 0.0], [-14.866, 8.583, 0.0], [0.0, 0.0, 17.0]], "empty": ["Mo 3.24 -1.87 0.00", "Mo 1.41 0.81 0.00", "Se 3.15 0.02 1.65", "Se 3.15 0.02 -1.65", "Mo 4.89 0.96 0.00", "Mo -1.41 0.81 0.00", "Mo -3.28 3.76 0.00", "Se -1.59 2.72 1.65", "Se -1.59 2.72 -1.65", "Mo 0.00 3.74 0.00", "Se 1.59 2.72 1.65", "Se 1.59 2.72 -1.65", "Mo 3.28 3.76 0.00", "Se 4.94 2.85 1.66", "Se 4.94 2.85 -1.66", "Mo -3.24 -1.87 0.00", "Se -1.56 -2.74 1.65", "Se -1.56 -2.74 -1.65", "Mo 1.62 -4.72 0.00", "Mo 0.00 -1.63 0.00", "Se 1.56 -2.74 1.65", "Se 1.56 -2.74 -1.65", "Se -3.15 0.02 1.65", "Se -3.15 0.02 -1.65"], "landing_from_above": ["Na 0.05 -0.03 2.85", "Mo 3.25 -1.88 0.00", "Mo 1.41 0.92 -0.02", "Se 3.15 0.03 1.63", "Se 3.16 0.03 -1.64", "Mo 4.90 0.97 0.00", "Mo -1.37 0.79 0.00", "Mo -3.26 3.75 0.00", "Se -1.57 2.72 1.65", "Se -1.57 2.72 -1.65", "Mo 0.02 3.78 0.00", "Se 1.61 2.78 1.66", "Se 1.61 2.79 -1.67", "Mo 3.29 3.79 0.00", "Se 4.95 2.86 1.66", "Se 4.94 2.86 -1.66", "Mo -3.26 -1.90 0.00", "Se -1.60 -2.78 1.66", "Se -1.61 -2.79 -1.67", "Mo 1.61 -4.72 0.00", "Mo -0.09 -1.69 -0.02", "Se 1.55 -2.74 1.63", "Se 1.55 -2.75 -1.64", "Se -3.14 -0.01 1.65", "Se -3.14 0.00 -1.65"], "top_of_the_path": ["Na 0.89 0.45 0.00", "Mo 3.31 -1.90 0.00", "Mo 3.05 1.77 0.00", "Se 3.47 -0.04 1.70", "Se 3.47 -0.04 -1.70", "Mo 5.30 0.69 0.00", "Mo -1.83 0.50 0.00", "Mo -3.23 3.67 0.00", "Se -1.55 2.57 1.60", "Se -1.55 2.57 -1.60", "Mo 0.00 3.80 0.00", "Se 1.69 3.04 1.70", "Se 1.69 3.04 -1.70", "Mo 3.25 4.26 0.00", "Se 4.87 2.81 1.59", "Se 4.87 2.81 -1.59", "Mo -3.47 -2.00 0.00", "Se -1.84 -2.88 1.73", "Se -1.84 -2.88 -1.73", "Mo 1.58 -4.63 0.00", "Mo -0.47 -1.86 0.00", "Se 1.43 -2.62 1.61", "Se 1.43 -2.62 -1.61", "Se -3.40 -0.15 1.74", "Se -3.40 -0.15 -1.74"]}, "run_times": ["relaxation with r²SCAN+rVV10 in our DFT code (3 atoms): 7 s on 8 vCPUs (AMD EPYC).", "starting structures, relaxed by the learned potential PET-MAD-S 1.6 (79 atoms): 41 s on 4 vCPUs (AMD EPYC).", "r²SCAN+rVV10 relaxations in our DFT code, with searches for lower electronic states, 18 runs (79 to 80 atoms): 153 to 461 s each on 16 vCPUs (AMD EPYC).", "a search for resting places and paths, by the learned potential PET-MAD-S 1.6 (80 atoms): 1,498 s on 8 vCPUs (AMD EPYC).", "r²SCAN+rVV10 climbing elastic band in our DFT code, with a search for lower electronic states at its top, 2 runs (80 atoms): 2,987 to 3,040 s each on 16 vCPUs (AMD EPYC).", "single points in our DFT code, with searches for lower electronic states, by r²SCAN+rVV10, rev-vdW-DF2, RPBE, 4 runs (1 to 80 atoms): 30 to 2,326 s each on 16 vCPUs (AMD EPYC).", "HSE06+rVV10 single point in our DFT code, started from r²SCAN+rVV10's, with searches for lower electronic states, 4 runs (1 to 80 atoms): 17 to 95 s each on one H200.", "single points in our DFT code, with searches for lower electronic states, by r²SCAN+rVV10 (79 atoms): 441 s on 16 vCPUs (AMD EPYC).", "r²SCAN+rVV10 relaxation of the solid metal in our DFT code (1 atoms): 9 s on 8 vCPUs (AMD EPYC)."]}